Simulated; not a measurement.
{"formula": "Rb3Bi2NpS6", "space_group": "C2/m", "property": "altermagnetism and spin splitting", "method": {"name": "r²SCAN+rVV10", "program": "dft", "known_error": "Its classing of a given order agreed with a second analysis for all 137 antiferromagnets in our tests, so it is as sure as the calculated order and structure."}, "notes": ["These values belong to the calculated collinear order, which may well not be the real one, and another order would have others.", "The values leave out spin–orbit coupling.", "The remaining notes are on the crystal's structure and ground state.", "A partly filled 5f shell has several states in r²SCAN, and a calculation can end in one that is up to 0.1 eV per atom above the lowest, with another gap and another ranking of the magnetic orders.", "The moments on neptunium are the spins alone, without the orbital moment, which opposes the spin and is usually as large or larger. The real moments on neptunium, and their order, may be quite different, or they may vanish.", "r²SCAN puts the filled 5f levels of neptunium too high and the empty ones too low, so the real gap may be much wider than r²SCAN's.", "The ground state's two gaps alone don't show whether spin–orbit coupling has inverted the bands.", "With spin–orbit coupling a gap in r²SCAN+rVV10 is usually too narrow, unless the bands are inverted, so it needn't be nearer the real one than the gap without.", "r²SCAN+rVV10 can choose the wrong magnetic order, or give one to a crystal that really has none."], "caution": "The crystal's structure or ground state is in some doubt; see the notes after the results.", "values": {"is_altermagnet": false, "largest_spin_moment_within_a_sphere_μB": 3.67}, "structure": {"cell": {"a": 7.19, "b": 12.453, "c": 8.001, "beta": 107.42}, "sites": [["Rb", "2a", 0, 0, 0], ["Rb", "4g", 0, 0.3323, 0], ["Bi", "4h", 0, 0.1665, 0.5], ["Np", "2d", 0, 0.5, 0.5], ["S", "4i", 0.2354, 0, 0.7017], ["S", "8j", 0.2331, 0.3341, 0.7014]], "relaxed_in": "r²SCAN+rVV10", "starting_structure": "a calculated one from the Alexandria database"}, "ground_state": {"method": "r²SCAN+rVV10", "program": "dft", "energy_above_hull_meV_per_atom": 0, "magnetic_order": "antiferromagnetic", "kind_of_order_is_decided_in_this_method": false}, "notes_on_the_results": {"notes": ["In the calculated order, spins are opposed in 2/3 of the Np–Np pairs at 7.19 Å and in all at 8.00 Å. The real crystal's pattern can be another.", "It isn't an altermagnet, since a translation takes one spin's atoms to the other's, which makes the two spins' bands the same at every k-point. None of the orders that were searched is one.", "The remaining notes are on the crystal's structure and ground state.", "Its orders lie further apart than couplings of spins could put them, mostly by their fillings of the 5f orbitals, so the order is in doubt."]}}